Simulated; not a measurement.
{"formula": "Ba2Cu2RhO6", "space_group": "C2/m", "property": "magnetic ground state among collinear orders", "method": {"name": "r²SCAN+U (U = 3 eV on Cu)", "program": "dft", "known_error": "It can choose the wrong order, or give one to a crystal that really has none, and on three antiferromagnets of divalent Cu in our tests, r²SCAN with a U made the strongest coupling 1.3 to 1.9 times the measured one. Its competing phases and elements may have used any of our builds. Put on one zero, their energies agreed within 0.13 meV per atom in nine of ten, but about one magnetic run in fifty ended in another state."}, "notes": ["The moments are spins alone, and a site's is that within a sphere whose radius is about 0.4 of its atom's shortest bond. That holds only a third to three quarters of a 4d or 5d ion's spin.", "A label such as O2 counts that element's sites, in the structure's order.", "Where Cu is beyond divalent, the gap and the moments can be false: r²SCAN with a U gave both to LaCuO₃, whose films are paramagnetic metals (Wang et al., arXiv:2504.07369, 2025).", "With a U, an order of the d orbitals can distort a crystal far more than it really does."], "caution": "Some of these results are doubtful; see the notes after them.", "structure": {"cell": {"a": 10.13, "b": 5.735, "c": 6.166, "beta": 119.29}, "sites": [["Ba", "4i", 0.2171, 0, 0.6786], ["Cu", "4i", 0.4237, 0, 0.2364], ["Rh", "2a", 0, 0, 0], ["O", "4i", 0.2205, 0, 0.1368], ["O", "8j", 0.0359, 0.2342, 0.2666]], "relaxed_in": "r²SCAN+U (U = 3 eV on Cu)", "starting_structure": "a calculated one from the Alexandria database"}, "values": {"magnetic_order": "ferromagnetic", "kind_of_order_is_decided_in_this_method": false, "net_moment_μB_per_formula_unit": 3.0, "magnetisation_T": 0.22, "site_moments_μB": {"Cu": 0.46, "Rh": 0.71, "O2": 0.16, "O1": 0.24}, "list_of_orders": [{"order": "parallel spins", "energy_meV_per_magnetic_atom": 0}, {"order": "spins opposed in all of the Cu–Cu pairs at 2.84 Å, none of the Cu–Rh pairs at 3.47 Å and none at 3.80 Å", "energy_meV_per_magnetic_atom": 0.7}, {"order": "spins opposed in half of the Cu–Cu pairs at 2.84 Å, 1/4 of the Cu–Rh pairs at 3.47 Å and none at 3.80 Å", "energy_meV_per_magnetic_atom": 4.6}, {"order": "spins opposed in all of the Cu–Cu pairs at 2.84 Å, half of the Cu–Rh pairs at 3.47 Å and all at 3.80 Å (0.4 μB on Rh)", "energy_meV_per_magnetic_atom": 32}, {"order": "Cu opposed to Rh (spins opposed in none of the Cu–Cu pairs at 2.84 Å, all of the Cu–Rh pairs at 3.47 Å and all at 3.80 Å) (0.3 μB on Rh)", "energy_meV_per_magnetic_atom": 55}]}, "ground_state": {"method": "r²SCAN+U", "program": "dft", "energy_above_hull_meV_per_atom": 107}, "notes_on_the_results": {"notes": ["By their coarse meshes of k-points, the list's energies can be several meV off.", "The crystal's relaxation moved far from the starting structure.", "The crystal's relaxation began in space group R-3m with 11 atoms in the primitive cell, and didn't keep that symmetry.", "The magnetic order is undecided, since the lowest states are too close to rank with confidence. One of them has opposed spins and no net moment, and the values are for another. The pairs that O bridges at over 140° are Cu–O–Rh at 3.80 Å (175°).", "This is the lowest state found from 16 collinear starts. The list's distances and energies, per Cu or Rh atom, are from rougher runs with fewer k-points, on the structure relaxed from parallel spins. With the full k-points, and relaxed only where that promised a gain, the best other state lies 0.6 meV per Cu or Rh atom higher. The gap depends on the order: in r²SCAN+U and on the same k-points, another state, with opposed spins and no net moment, has a gap that is 0.16 eV wider. The list leaves out further states, from +4.8 up.", "The electrons with a U may settle in several states, and this is the lowest that a search found in this cell. The orbitals with a U have less symmetry than the starting structure, and the atoms were free to follow. A run that starts from free atoms' orbitals, with high parallel spins, ends instead in a metal. That lies 5 meV per atom above the lowest state that a search of the orbitals finds, with both on a starting guess that a learned potential had relaxed and DFT hadn't.", "The crystal has moments on Rh, which has no U, and in our tests on such compounds so narrow a gap in r²SCAN+U was typically a seventh of HSE06's.", "The ground state leaves out spin–orbit coupling, which is strong on Rh, and can change or remove the moments, and with them the order and any gap."]}}